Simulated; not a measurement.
{"formula": "Ti5Mn4In", "space_group": "P4/mmm", "property": "optical response and colour of a metal", "method": {"name": "r²SCAN", "program": "dft", "known_error": "In our tests on 21 metals, its reflectance near 633 nm missed the measured one by 4 percentage points in the median, but by 19 to 28 in copper, TiN and AuAl₂, and in an earlier test by 38 in VN."}, "notes": ["The spectrum is that of independent particles, without local fields or spin–orbit coupling. The free electrons' damping isn't calculated, but taken as 0.1 eV. The transitions between bands are smeared by 0.1 eV, and their lifetimes, which would smooth peaks and dips, are left out.", "A reflectance is a flat surface's at normal incidence, and the colour is that of its mirror reflection in daylight. They and ε are means over polarisations. The film is free-standing and has that mean ε, and the sunlight is AM1.5G. The sphere is far smaller than the wavelength, and a value for a range is a mean over photon energy. The dip is the lowest clear local minimum from 390 to 750 nm, and its place is only rough.", "These are the figures of the magnetic order that is given, and can change much with that order. The plasma energy and colour can be far off if the moments are false.", "The lowest plasmon is taken as the first energy at which ε₁ rises through zero with an ε₂ under 2, or under 5 if that zero is sharp. The strongest peak of energy loss can lie far higher. Over 8 eV ε₁ often grazes zero, so the plasmon can be many eV wide, and another zero could have counted. Its energy hasn't been tested against measurement.", "The remaining notes are on the crystal's structure and ground state.", "r²SCAN can give a metal moments that are too large, or that the real one lacks, and can choose the wrong order."], "caution": "The crystal's structure or ground state is in some doubt; see the notes after the results.", "values": {"unscreened_plasma_energy_of_free_electrons_eV": 3.3, "least_unscreened_plasma_energy_over_polarisations_eV": 2.16, "polarisation_of_plasmon_and_onset": "across c", "lowest_plasmon_eV": 15.05, "interband_onset_eV": null, "reflectance_percent": {"450 nm": 51, "550 nm": 53, "633 nm": 53, "650 nm": 53}, "permittivity_at_633_nm": {"ε1": 8.5, "ε2": 25}, "dip_in_reflectance": {"wavelength_nm": 470, "reflectance_percent": 51}, "interband_ε2": {"0.5 eV": 52, "0.75 eV": 41, "1 eV": 38, "1.25 eV": 30, "1.5 eV": 24, "2 eV": 25, "3 eV": 23, "5 eV": 10}, "colour_CIELAB": {"L*": 78, "a*": 0, "b*": 2, "C*": 2}, "sunlight_absorbed_by_an_opaque_piece_percent": 44, "daylight_through_a_10_nm_film_percent": 18, "width_of_hyperbolic_range_eV": 0.0, "absorption_of_a_small_sphere_in_water_um2_per_um3": {"400 to 700 nm": 9.8, "700 to 1350 nm": 4.6}, "mean_interband_ε2_from_800_to_2500_nm": 36}, "structure": {"cell": {"a": 3.052, "c": 15.793}, "sites": [["Ti", "1a", 0, 0, 0], ["Ti", "2g", 0, 0, 0.1944], ["Ti", "2g", 0, 0, 0.3722], ["Mn", "2h", 0.5, 0.5, 0.0945], ["Mn", "2h", 0.5, 0.5, 0.2889], ["In", "1d", 0.5, 0.5, 0.5]], "relaxed_in": "r²SCAN", "starting_structure": "a calculated one from the Open Quantum Materials Database"}, "ground_state": {"method": "r²SCAN", "program": "dft", "energy_above_hull_meV_per_atom": 28, "magnetic_order": "ferrimagnetic", "kind_of_order_is_decided_in_this_method": false}, "notes_on_the_results": {"notes": ["The free electrons' plasma energy is 3.30 eV (3.7 across c and 2.2 along c). The plasmon is given for light polarised across c, where the crystal conducts best. That polarisation's ε₁ first rises through zero at 0.74 eV, but with an ε₂ of 40 that is too damped to count as a plasmon. The lowest zero that is sharp, or has little loss, is the plasmon at 15.05 eV.", "For light polarised across c, the ε₂ of the transitions between bands is already over 1 at 0.3 eV, the lowest energy that is looked at, so no onset is given. A clear window, in which it stays under 1 just above the plasmon, is looked for only where the plasmon lies under 5 eV.", "The absorption of a small sphere of it in water has no strong, clear peak between 0.5 and 5 eV, but rises to 45 μm² per μm³ by 5 eV. The sphere's plasmon needs ε₁ near −3.5 and a small ε₂.", "From 0.3 eV, the lowest energy that is looked at, to 0.74 eV, ε₁ is negative for one polarisation and positive for another, and that is the widest of several such stretches. But to count as hyperbolic it has to be larger in size than ε₂ in both, and no such range is 0.05 eV wide. Within that stretch it comes nearest at 0.30 eV, where ε is −94 + 98i across c and 42 + 94i along c.", "The remaining notes are on the crystal's structure and ground state.", "The magnetic order is undecided, since the lowest states are too close to rank with confidence."]}, "run_times": {"this_property": ["r²SCAN single point with independent-particle optics (10 atoms, 576 k-points, 288-point k-mesh for the optics, 160 bands, k·p interpolation between the k-points, spin-polarised): 5.1 min on 4 vCPUs (AMD EPYC)."]}}